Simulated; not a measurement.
{"formula": "TaNbGe4", "space_group": "C2/m", "property": "relaxed structure and formation energy", "method": {"name": "r²SCAN", "program": "dft", "known_error": "On alloys and other crystals with few anions or none in our tests, it missed measured formation enthalpies by 0.05 eV per atom and volumes by 1.5% on average. Its competing phases and elements may have used any of our builds. Put on one zero, their energies agreed within 0.13 meV per atom in nine of ten, but about one magnetic run in fifty ended in another state."}, "notes": ["A learned potential took the relaxation's first steps, and DFT finished it. No distortion of lower symmetry was looked for, except any that an order of spins or orbitals brings, so the crystal may be unstable against one.", "The values with spin–orbit coupling rest on a further run, with no atom moved. All the others leave it out.", "The hull is built from a list of measured and predicted phases of these elements, in the same method. Most of those were relaxed by a learned potential and then loosely by DFT, which in a few left the potential's cell as it was.", "In our tests the cohesive energies of 22 transition metals missed by 0.4 eV per atom on average, and a compound carries its elements' errors in proportion.", "The states at the Fermi level are averaged over about 0.1 eV.", "A label such as Ge1 counts that element's sites, in the structure's order.", "The formation energy is relative to bcc Ta, bcc Nb and diamond Ge.", "Our list of phases has no other structure of this formula, so none was compared."], "structure": {"cell": {"a": 9.132, "b": 3.382, "c": 6.765, "beta": 111.74}, "sites": [["Ta", "2a", 0, 0, 0], ["Nb", "2c", 0, 0, 0.5], ["Ge", "4i", 0.3361, 0, 0.1683], ["Ge", "4i", 0.3363, 0, 0.6679]], "relaxed_in": "r²SCAN", "before_relaxation": {"source": "a calculated one from the Alexandria database", "space_group": "C2/m", "cell": {"a": 9.214, "b": 3.405, "c": 6.809, "beta": 111.73}, "sites": [["Ta", "2a", 0, 0, 0], ["Nb", "2c", 0, 0, 0.5], ["Ge", "4i", 0.3363, 0, 0.1684], ["Ge", "4i", 0.3364, 0, 0.6676]]}}, "values": {"formation_energy_eV_per_atom": -0.195, "energy_above_hull_meV_per_atom": 81, "cohesive_energy_eV_per_atom": 5.18, "band_gap_eV": 0.0, "states_at_fermi_level_per_eV_per_atom": 0.27, "unenhanced_sommerfeld_coefficient_mJ_per_K2_per_mol_of_atoms": 0.65, "density_g_per_cm3": 9.66, "volume_Å3_per_atom": 16.17, "magnetic_order": "none", "formation_energy_with_spin_orbit_eV_per_atom": -0.195, "band_gap_with_spin_orbit_eV": 0.0, "states_at_fermi_level_with_spin_orbit_per_eV_per_atom": 0.27, "dimensions_of_bonding": 3, "is_polar": false, "nearest_neighbours_Å": {"Nb–Ge": 2.76, "Ta–Ge": 2.77}, "neighbours": {"Ta": "10 Ge (8 at 2.77 and 2 at 2.85 Å), 2 Ta at 3.38 Å and 2 Nb at 3.38 Å", "Nb": "10 Ge (4 at 2.76, 4 at 2.77 and 2 at 2.85 Å), 2 Nb at 3.38 Å and 2 Ta at 3.38 Å", "Ge1": "2 Nb at 2.77 Å, 3 Ta (2 at 2.77 and 1 at 2.85 Å) and 5 Ge (1 at 2.78 and 4 at 2.80 Å)", "Ge2": "3 Nb (2 at 2.76 and 1 at 2.85 Å), 2 Ta at 2.77 Å and 5 Ge (1 at 2.78 and 4 at 2.80 Å)"}, "lowest_mixture_of_other_formulas": [{"formula": "NbGe2", "space_group": "P6_222", "share_of_atoms": 0.5, "formation_energy_eV_per_atom": -0.329, "structure_is_from": "the Materials Project"}, {"formula": "Ta5Ge3", "space_group": "I4/mcm", "share_of_atoms": 0.267, "formation_energy_eV_per_atom": -0.418, "structure_is_from": "our own calculations"}, {"formula": "Ge", "share_of_atoms": 0.233}], "energy_above_that_mixture_meV_per_atom": 81}, "notes_on_the_results": {"notes": ["No lower state came from starting with parallel or opposed spins."]}, "run_times": {"relaxation_and_ground_state": ["The learned potential PET-MAD, first guess at the structure, which DFT may not use (6 atoms): 14 s on 4 vCPUs (Intel Xeon).", "r²SCAN single point, 9 runs (6 atoms): from 8 s (400 k-points, light settings) to 23 s (392 k-points, spin-polarised, light settings) on 4 vCPUs (AMD EPYC), summing to 2.0 min.", "r²SCAN single point, 4 runs (12 atoms, spin-polarised, light settings): from 12 s to 19 s (both of those: 200 k-points) on 16 vCPUs (AMD EPYC), summing to 58 s.", "r²SCAN relaxation, 2 runs (6 atoms): 8 s (480 k-points, 5 steps) and 11 s (972 k-points, 4 steps) on 16 vCPUs (AMD EPYC).", "r²SCAN single point with band energies (6 atoms, 480 k-points, bands at 593 k-points): 10 s on 16 vCPUs (AMD EPYC).", "r²SCAN single point with density of states (6 atoms, 240 k-points, 1,920-point k-mesh for the density of states): 7 s on 16 vCPUs (AMD EPYC).", "r²SCAN+SOC single point with density of states (6 atoms, 240 k-points, 1,920-point k-mesh for the density of states): 28 s on 16 vCPUs (AMD EPYC).", "Together these used 41 vCPU-minutes."]}}